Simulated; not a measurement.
{"formula": "Lu2Ni12As7", "space_group": "P-6", "property": "Bader charges", "method": {"name": "r²SCAN, with Bader's analysis of the density", "program": "our DFT code", "known_error": "In our tests on over 100 crystals, our DFT code's and VASP's mean charges of an element differed by 0.01 e in the median, and by about 0.3 e at most, in perchlorates, where our DFT code's match a calculation with all the electrons."}, "notes": ["Sites are numbered by element in the order of the structure's list, and are given only where an element's atoms differ by 0.05 e or more.", "A Bader charge is not an oxidation state: in a salt it's usually smaller, and in an alloy it also counts how the atoms share the space.", "Our own script averages the atoms' charges, and gives any maximum of the density on a bond between two like atoms of a non-metal or metalloid to those atoms.", "Electrons between the atoms, as in an electride, count as an atom's unless the density has a maximum there."], "structure": {"cell": {"a": 9.273, "c": 3.764}, "sites": [["Lu", "1a", 0, 0, 0], ["Lu", "1d", "1/3", "2/3", 0.5], ["Ni", "3j", 0.1047, 0.3923, 0], ["Ni", "3j", 0.3868, 0.2059, 0], ["Ni", "3k", 0.0445, 0.7611, 0.5], ["Ni", "3k", 0.5499, 0.1211, 0.5], ["As", "1e", "2/3", "1/3", 0], ["As", "3j", 0.0732, 0.6218, 0], ["As", "3k", 0.2576, 0.0361, 0.5]], "relaxed_in": "r²SCAN", "starting_structure": "a calculated one from the Materials Project"}, "values": {"mean_charges_e": {"Lu": 1.7, "Ni": 0.03, "As": -0.54}, "charges_of_unlike_sites_e": {"Ni1": -0.08, "Ni2": 0.02, "Ni3": -0.06, "Ni4": 0.25, "As1": -0.28, "As2": -0.58, "As3": -0.6}, "mean_basin_volumes_Å3": {"Lu": 13.9, "Ni": 11.5, "As": 16.4}}, "ground_state": {"method": "r²SCAN", "program": "our DFT code", "energy_above_hull_meV_per_atom": 0, "magnetic_order": "none"}, "run_times": {"this_property": ["Our DFT code, r²SCAN single point with Bader charges (21 atoms, 351 k-points): 61 s on 16 vCPUs (AMD EPYC)."]}}